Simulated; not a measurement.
{"material": "amorphous Al₇₃Nb₂₇ oxide", "family": "amorphous high-κ oxides", "design": {"base": "Al", "second": "Nb", "second_percent": 27, "third": null, "third_percent": 0, "fourth": null, "fourth_percent": 0, "nitrogen": 0}, "nominal_atomic_percent": {"Al": 26.35, "Nb": 9.75, "O": 63.9}, "method": "One cell of this glass, which learned potentials quenched from the melt and DFT then relaxed. One cell's values scatter about the glass's. Springs kept the hot anions from pairing. So fast a quench leaves more disorder than a real glass has, and the composition may really crystallise or unmix. VASP then calculated the cells in r²SCAN+rVV10 at one k-point, without spin. A learned potential proposes how the ions follow a strain or a field, and directions in which it slides are pinned. That can leave one cell's modulus a fifth too high. The moduli are Voigt's averages, an upper bound. Neighbours are counted within 1.32 times the cation's usual distance to its three nearest anions, and their means are over the cations. The mean bond length averages each kind of bond's median. The formation energy is from the elements' crystals and molecules, with no correction. The electrons' responses are plain r²SCAN's. The spectrum is of independent electrons on a finer mesh, with the empty bands raised by HSE06's shift. Tauc's line is fitted where α is 30,000 to 200,000 per cm, and no gap is given where it ends well below the cells' lowest transitions. The index is at 633 nm, from ε∞ in a finite field, with that spectrum's dispersion.", "check_against_measurements": {"summary": "Against measurements on dense films and bulk glasses of oxides and oxynitrides, this method's mean error, and its root-mean-square error in a change, were: density 1% low and 5% (45 cases); Young's modulus 18% low and 21% (29 cases); index 1% high and 3% (34 cases); dielectric constant κ 3% low and 37% (76 cases); Tauc gap 13% low and 23% (31 cases, and 1 with no value). Over amorphous materials of all sorts, they were 1% high and 2% for 50 bond lengths, and 1% high and 13% for 53 coordination numbers. No formation energy or thermal conductivity was compared.", "properties": {"density": {"bar": "met", "least_change_taken_as_resolved": "12%"}, "Young's modulus": {"bar": "missed, with an error in a change of 21% (23% among films), against a bar of 11% and 64% for predicting no change", "least_change_taken_as_resolved": "26%"}, "refractive index": {"bar": "missed, with an error in a change of 4.1% among films, against a bar of 3.5% and 19% for predicting no change", "least_change_taken_as_resolved": "7%"}, "dielectric constant κ": {"bar": "missed, with an error in a change of 37% (45% among films), against a bar of 15% and 90% for predicting no change", "least_change_taken_as_resolved": "57%"}, "Tauc gap": {"bar": "missed, with an error in a change of 23%, against a bar of 9% and 39% for predicting no change", "least_change_taken_as_resolved": "26%"}, "mean bond length": {"bar": "missed, with an error in a change of 2.7% among films, against a bar of 2% and 22% for predicting no change", "least_change_taken_as_resolved": "4%"}, "mean coordination number": {"bar": "missed, with an error in a change of 13% (15% among films), against a bar of 10% and 69% for predicting no change", "least_change_taken_as_resolved": "17%"}}}, "atoms_in_the_cell": {"Al": 26, "Nb": 10, "O": 64}, "density_g_per_cm3": 3.72, "youngs_modulus_gpa": 133.007, "mean_coordination": 4.889, "mean_bond_length_angstrom": 1.867, "formation_energy_ev_per_atom": -3.071, "static_dielectric_constant": 10.226, "refractive_index": 1.852, "tauc_gap_ev": 4.587, "bulk_modulus_gpa": 102.385, "shear_modulus_gpa": 51.815, "electronic_dielectric_constant": 3.325, "hse06_gap_between_levels_at_gamma_ev": 4.519, "failures": [], "structure_from_the_learned_potential": {"cubic_cell_side_angstrom": 10.581, "positions_angstrom": {"Al": [[2.805, 2.835, 2.359], [3.868, 7.045, 9.537], [0.526, 3.35, 9.267], [2.718, 7.47, 2.184], [6.804, 8.92, 8.783], [6.302, 1.166, 7.734], [7.81, 8.847, 1.385], [7.878, 3.211, 8.586], [9.343, 5.169, 6.209], [0.392, 3.205, 4.449], [9.58, 8.727, 9.969], [10.496, 2.186, 1.711], [10.574, 5.939, 3.305], [1.179, 6.347, 0.329], [9.728, 5.627, 9.308], [0.846, 1.141, 6.614], [1.136, 0.825, 9.709], [5.513, 9.21, 2.478], [5.527, 3.719, 3.488], [6.377, 3.899, 6.514], [7.215, 1.496, 1.972], [3.853, 6.153, 4.612], [5.781, 6.466, 2.756], [3.884, 0.777, 0.282], [9.373, 0.365, 8.283], [2.819, 10.467, 2.532]], "Nb": [[1.827, 5.391, 7.208], [3.712, 10.018, 7.851], [10.439, 9.389, 3.007], [6.698, 6.994, 6.016], [7.942, 4.452, 1.649], [8.441, 0.895, 4.934], [5.06, 3.806, 0.165], [2.126, 8.734, 5.514], [4.974, 1.017, 4.732], [6.81, 6.174, 9.881]], "O": [[5.456, 7.02, 4.591], [9.71, 0.508, 6.473], [6.124, 5.6, 1.149], [5.887, 5.56, 6.831], [4.194, 2.423, 3.39], [8.689, 2.468, 1.55], [2.779, 6.364, 8.353], [6.929, 1.531, 3.705], [0.665, 4.9, 10.171], [1.296, 7.47, 6.405], [5.652, 10.338, 8.654], [4.456, 5.162, 3.3], [6.138, 2.925, 7.934], [10.437, 5.574, 7.527], [0.107, 0.576, 2.319], [0.785, 9.772, 4.653], [2.996, 5.204, 5.758], [3.444, 8.743, 9.069], [6.208, 3.061, 1.795], [9.417, 3.81, 9.104], [8.524, 9.412, 8.613], [6.989, 0.812, 6.122], [0.637, 2.221, 0.097], [4.953, 2.017, 10.278], [7.063, 4.013, 10.102], [10.495, 7.228, 9.912], [7.988, 1.43, 8.594], [2.723, 7.443, 4.118], [3.854, 8.776, 6.429], [1.326, 2.4, 5.601], [5.649, 3.16, 5.162], [4.858, 5.307, 9.59], [8.165, 3.92, 6.73], [4.316, 10.159, 1.511], [2.64, 1.306, 1.484], [9.438, 2.344, 4.352], [0.384, 1.656, 8.287], [1.808, 9.057, 2.215], [4.592, 0.932, 6.622], [1.102, 3.112, 2.81], [8.398, 6.491, 5.558], [3.496, 3.896, 1.13], [10.572, 10.15, 9.553], [7.586, 8.129, 10.362], [1.837, 3.791, 8.112], [2.845, 0.597, 9.451], [3.249, 0.181, 4.207], [6.876, 7.946, 2.508], [10.127, 7.597, 3.503], [1.962, 10.371, 6.949], [8.532, 5.796, 0.403], [5.589, 7.572, 9.276], [6.989, 4.953, 3.302], [8.749, 9.985, 3.878], [6.676, 8.465, 7.043], [9.549, 4.768, 2.476], [1.305, 6.25, 2.135], [6.942, 10.39, 1.517], [9.519, 9.002, 1.21], [8.071, 6.132, 8.545], [5.609, 9.986, 4.073], [0.024, 4.925, 4.867], [4.488, 7.704, 2.278], [2.813, 7.002, 0.386]]}}, "structure_relaxed_by_dft": {"cubic_cell_side_angstrom": 10.582, "positions_angstrom": {"Al": [[2.819, 2.831, 2.356], [3.872, 7.044, 9.532], [0.528, 3.355, 9.259], [2.725, 7.472, 2.177], [6.792, 8.929, 8.797], [6.277, 1.174, 7.739], [7.808, 8.848, 1.394], [7.878, 3.215, 8.588], [9.339, 5.173, 6.211], [0.392, 3.205, 4.447], [9.589, 8.736, 9.974], [10.496, 2.197, 1.708], [10.574, 5.938, 3.298], [1.183, 6.351, 0.326], [9.729, 5.626, 9.319], [0.831, 1.123, 6.606], [1.132, 0.832, 9.71], [5.514, 9.207, 2.486], [5.542, 3.709, 3.487], [6.371, 3.911, 6.527], [7.205, 1.498, 1.967], [3.851, 6.142, 4.595], [5.793, 6.466, 2.759], [3.891, 0.764, 0.28], [9.369, 0.363, 8.289], [2.826, 10.471, 2.541]], "Nb": [[1.83, 5.386, 7.201], [3.695, 10.02, 7.856], [10.451, 9.398, 3.006], [6.692, 7.015, 6.024], [7.951, 4.453, 1.643], [8.427, 0.904, 4.936], [5.079, 3.796, 0.153], [2.13, 8.733, 5.506], [4.99, 1.019, 4.75], [6.807, 6.18, 9.883]], "O": [[5.451, 7.011, 4.591], [9.692, 0.494, 6.471], [6.149, 5.607, 1.148], [5.895, 5.572, 6.847], [4.209, 2.406, 3.392], [8.68, 2.465, 1.537], [2.801, 6.352, 8.34], [6.923, 1.541, 3.701], [0.679, 4.906, 10.161], [1.304, 7.458, 6.393], [5.638, 10.344, 8.668], [4.476, 5.153, 3.29], [6.128, 2.938, 7.945], [10.438, 5.575, 7.528], [0.111, 0.586, 2.317], [0.78, 9.785, 4.66], [2.976, 5.198, 5.731], [3.433, 8.742, 9.078], [6.207, 3.062, 1.795], [9.418, 3.812, 9.104], [8.515, 9.416, 8.638], [6.952, 0.822, 6.117], [0.636, 2.231, 0.095], [4.973, 1.998, 10.288], [7.071, 4.006, 10.106], [10.496, 7.231, 9.916], [7.981, 1.432, 8.579], [2.734, 7.446, 4.109], [3.854, 8.775, 6.434], [1.313, 2.394, 5.605], [5.66, 3.168, 5.166], [4.865, 5.32, 9.595], [8.161, 3.923, 6.743], [4.319, 10.155, 1.517], [2.649, 1.305, 1.483], [9.439, 2.342, 4.354], [0.373, 1.65, 8.281], [1.814, 9.061, 2.22], [4.575, 0.944, 6.649], [1.114, 3.106, 2.812], [8.39, 6.495, 5.569], [3.522, 3.889, 1.13], [10.573, 10.155, 9.559], [7.572, 8.116, 10.378], [1.841, 3.779, 8.104], [2.841, 0.607, 9.451], [3.247, 0.174, 4.219], [6.883, 7.947, 2.524], [10.117, 7.598, 3.478], [1.944, 10.355, 6.955], [8.552, 5.794, 0.397], [5.589, 7.581, 9.266], [7.009, 4.948, 3.296], [8.755, 10.008, 3.866], [6.677, 8.488, 7.055], [9.572, 4.748, 2.466], [1.31, 6.249, 2.133], [6.937, 10.39, 1.525], [9.514, 9.016, 1.207], [8.072, 6.138, 8.551], [5.61, 9.986, 4.084], [0.015, 4.925, 4.864], [4.496, 7.7, 2.276], [2.817, 7.005, 0.382]]}}, "run_times": ["melt and quench on the learned potential PET-MAD-S 1.6, 6 runs (99 to 100 atoms): 2,753 to 6,504 s each on 4 vCPUs (AMD EPYC, Intel Xeon).", "r²SCAN+rVV10 relaxation in VASP, 6 runs (99 to 100 atoms): 222 to 877 s each on 16 vCPUs (AMD EPYC, Intel Xeon).", "r²SCAN response to a field in VASP, 4 runs (99 to 100 atoms): 1,072 to 1,803 s each on 16 vCPUs (AMD EPYC, Intel Xeon).", "r²SCAN+rVV10 force constants in VASP, 4 runs (99 to 100 atoms): 438 to 613 s each on 16 vCPUs (AMD EPYC).", "r²SCAN+rVV10 elastic constants in VASP, 6 runs (99 to 100 atoms): 570 to 1,103 s each on 16 vCPUs (AMD EPYC, Intel Xeon).", "HSE06 levels in VASP, 4 runs (99 to 100 atoms): 142 to 380 s each on 16 vCPUs (AMD EPYC, Intel Xeon).", "r²SCAN optical spectrum in VASP, 4 runs (99 to 100 atoms): 495 to 900 s each on 16 vCPUs (AMD EPYC, Intel Xeon)."]}